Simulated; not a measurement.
{"material": "amorphous Ta₆₉Si₂₁Pb₁₀ oxide", "nominal_atomic_percent": {"O": 69.18, "Pb": 3.08, "Si": 6.47, "Ta": 21.26}, "how_its_cells_were_made": "The learned potential PET-MAD-S 1.6 cooled 6 melts of about 102 atoms (starting temperature 4000 to 4500 K) at 89 to 99 K/ps, with its pressure corrected to DFT's, to 45% of their starting temperature, and then to 300 K in a few ps. VASP, in r²SCAN+rVV10 without spin, then relaxed each glass's atoms and volume at 0 K. Springs kept the hot anions from pairing. So fast a quench leaves more disorder than a real glass has, and the composition may really crystallise or unmix.", "cell": "Number 2 of 6. One cell's values scatter about the glass's.", "atoms_in_the_cell": {"O": 70, "Pb": 3, "Si": 6, "Ta": 22}, "structure": {"method": "A learned potential's quench, last relaxed in r²SCAN+rVV10 by our DFT code.", "cubic_cell_side_angstrom": 11.404, "positions_angstrom": {"O": [[1.71, 0.24, 5.38], [1.56, 7.96, 4.49], [6.09, 0.99, 5.93], [9.9, 1.28, 0.81], [2.77, 5.19, 4.43], [5.71, 7.47, 0.32], [6.46, 6.87, 8.5], [10.63, 7.07, 3.23], [1.7, 7.61, 8.5], [8.15, 8.7, 9.69], [6.57, 8.42, 2.93], [1.86, 1.08, 2.34], [7.6, 2.52, 7.53], [0.49, 11.13, 0.48], [10.0, 3.06, 5.94], [10.24, 5.1, 1.07], [6.46, 3.95, 9.47], [8.16, 5.9, 10.22], [2.54, 9.98, 3.32], [4.39, 3.0, 4.85], [4.37, 6.62, 2.72], [8.78, 3.4, 2.46], [1.95, 8.59, 11.15], [6.2, 7.88, 5.78], [6.96, 0.41, 3.34], [11.32, 4.51, 8.49], [3.99, 5.32, 6.95], [6.25, 4.73, 0.55], [7.21, 2.93, 4.74], [2.11, 0.88, 9.58], [4.28, 0.33, 4.24], [5.09, 1.44, 9.05], [8.14, 9.51, 4.86], [8.95, 0.35, 5.97], [8.75, 4.61, 4.49], [6.8, 5.44, 3.16], [0.88, 5.87, 10.56], [0.02, 4.45, 4.26], [10.4, 7.24, 9.01], [11.23, 2.79, 2.26], [7.77, 0.54, 9.04], [1.72, 6.03, 2.41], [8.52, 7.91, 6.98], [3.75, 4.25, 1.98], [4.54, 1.62, 2.22], [4.13, 7.96, 7.59], [7.34, 10.18, 0.5], [3.92, 2.76, 11.04], [2.23, 9.39, 6.52], [6.31, 3.06, 2.65], [8.14, 6.99, 1.46], [8.42, 3.44, 10.97], [2.19, 3.83, 9.44], [9.18, 5.17, 7.24], [6.98, 10.06, 7.14], [5.14, 10.37, 2.02], [3.15, 10.98, 0.47], [10.84, 9.74, 5.42], [10.63, 8.03, 0.22], [3.47, 2.55, 7.39], [6.53, 5.12, 6.39], [11.37, 3.33, 10.8], [0.03, 10.6, 3.26], [0.25, 9.69, 9.65], [9.01, 10.22, 2.6], [0.22, 6.23, 6.01], [10.15, 1.2, 3.81], [1.39, 3.71, 6.34], [6.34, 1.92, 0.06], [2.99, 9.87, 9.01]], "Pb": [[5.9, 9.16, 10.34], [9.53, 10.39, 10.8], [3.67, 0.14, 6.49]], "Si": [[7.48, 8.83, 6.16], [7.29, 4.65, 10.68], [7.49, 4.01, 3.41], [0.75, 4.42, 9.88], [3.2, 5.51, 2.85], [2.72, 8.7, 7.9]], "Ta": [[6.14, 6.86, 1.99], [0.78, 6.39, 4.08], [8.57, 7.18, 8.77], [9.63, 10.7, 4.36], [3.25, 3.93, 6.0], [9.98, 3.15, 0.67], [5.67, 1.66, 4.03], [9.93, 6.85, 1.48], [1.3, 9.94, 4.84], [10.13, 3.17, 3.93], [11.11, 4.57, 6.64], [5.02, 3.13, 1.11], [0.59, 7.74, 10.06], [7.03, 10.16, 2.31], [3.24, 2.27, 9.31], [7.98, 4.01, 6.35], [3.5, 11.25, 2.37], [0.1, 0.71, 2.06], [5.43, 6.69, 7.03], [6.72, 2.04, 9.68], [1.87, 10.42, 10.57], [7.5, 0.51, 7.04]]}}, "density": {"method": "The volume that VASP's r²SCAN+rVV10 gave after the learned potential's quench.", "known_error": "It was 4% from the measured density (root mean square) in 45 oxide glasses and dense films.", "g_per_cm3": 6.6}, "thermal_conductivity": {"method": "Calculated by the harmonic theory of Allen and Feldman, in r²SCAN+rVV10 without spin, by our plane-wave PAW DFT code. That relaxed the cell's atoms again at its volume, to 0.003 eV/Å, and found its force constants by perturbation theory, at 500 eV and Γ. They were interpolated to 4×4×4 wavevectors, with the long-ranged forces of the Born charges. A mode's diffusivity sums its couplings to the others by the heat flux, and we gave that sum's delta function a Gaussian's standard deviation of 1.1 meV, which is four spacings of the lower half of the modes. The modes have Bose–Einstein statistics, and the structure is frozen at every temperature. Anharmonicity, the long free paths of sound waves, any electrons' heat and a film's interfaces are left out.", "known_error": "It usually reads low, and it failed its check on films. For about 55 bulk oxide glasses at room temperature, it gave a median 0.8 of the measured value, and 0.65 to 1.1 for eight in ten. About a quarter of those were measured as diffusivities, which we multiplied by our own heat capacities. For 19 oxide and nitride films the median was 0.8 too, but that range was 0.5 to 1.6, and it predicted the changes between one laboratory's films no better than assuming none. In–Zn and In–Ga–Zn oxides read 0.45 to 0.75, and no oxide of Hf or Zr could be checked. Other temperatures are nearly unchecked, and the cold values can be much lower still, as Si₃N₄'s was at 100 K.", "at_300_k_w_per_m_k": 0.598, "along_x_y_and_z_at_300_k_w_per_m_k": [0.647, 0.559, 0.587], "by_temperature_w_per_m_k": {"100 K": 0.32, "150 K": 0.426, "200 K": 0.501, "250 K": 0.556, "300 K": 0.598, "400 K": 0.655, "500 K": 0.69, "600 K": 0.712}}, "dielectric_response": {"method": "Perturbation theory in r²SCAN+rVV10 by our DFT code, on a shifted 2×2×2 mesh, with the ions' part from the harmonic modes at Γ. One soft mode can dominate that part in a cell.", "known_error": "These weren't themselves checked against measurements. In 356 oxide cells both constants were a median 2% above those of a method in VASP, whose static constant erred by about 25% against measured oxides. That one was 1.6 to 1.8 times too high for five of nine films with much La or Zr, and only 0.4 to 0.6 of the four highest measured constants, those of Nb₂O₅, SrTa₂O₆, LaLuO₃ and a bismuth borate.", "electronic_dielectric_constant": 3.81, "static_dielectric_constant": 17.0, "mean_born_charges_e": {"O": -2.34, "Pb": 3.18, "Si": 3.98, "Ta": 5.93}}, "run_times": ["r²SCAN+rVV10 relaxation, perturbation theory with a field and Allen–Feldman sums in our DFT code (101 atoms): 606 s on 16 vCPUs (AMD EPYC)."]}